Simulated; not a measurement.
{"formula": "MnCo2Sn3", "space_group": "Cmmm", "property": "electric field gradients and quadrupole couplings", "method": {"name": "r²SCAN", "program": "dft", "known_error": "In our tests on 74 crystals, none a known magnet or with a U, 83 quadrupole couplings lay typically 10% from the measured ones, but small ones can be far off, and in four salts with nearly degenerate d orbitals Fe's Mössbauer splittings were mostly 1.6 to 3 times too large."}, "notes": ["The gradients are for atoms at rest. Vzz is the tensor's principal value of largest size. A coupling is the size of eQVzz/h, for the isotope's tabulated quadrupole moment Q (Stone, IAEA, INDC(NDS)-0833, 2021). A site's number counts its element's sites in the structure's order.", "Spin–orbit coupling is left out, which can move the gradients at and beside Sn. In our tests it moved some heavy elements' by next to nothing, and Bi's in Bi₂Se₃ by over half.", "The gradients are those of the magnetic state, whose order, uneven filling of the orbitals or slight distortion can give a site a gradient or an asymmetry that the structure's symmetry forbids. Where it makes a site's atoms differ, the largest is given. An NQR line leaves out the hyperfine field of that order, which would split it.", "The remaining notes are on the crystal's structure and ground state.", "r²SCAN puts the magnetic metals Cr, Fe and Co too low in energy beside many of their compounds, so one that has been made can seem unstable, most of all where that element is among its competing phases. r²SCAN puts grey tin, the reference for Sn, about 0.1 eV per atom too far below white tin, the metal (against the real difference in Mehl et al., arXiv:2010.07168). So a metal's formation energy can be about 0.1 eV too high for each Sn atom, as our fit to measured intermetallics also finds, with a wide scatter. That changes its energy above the hull only where elemental Sn is a competing phase.", "A non-collinear magnetic order, of which none was calculated, may be lower.", "r²SCAN can give a metal moments that are too large, or that the real one lacks, and can choose the wrong order."], "caution": "Some of these results are doubtful; see the notes after them.", "values": {"sites": {"Mn": {"Vzz_1e21_V_per_m2": -4.45, "asymmetry": 0.6, "isotope": "55Mn", "quadrupole_coupling_size_MHz": 35.5, "highest_NQR_line_MHz": 10.0}, "Co": {"Vzz_1e21_V_per_m2": 2.74, "asymmetry": 0.79, "Vzz_axis": "along c", "isotope": "59Co", "quadrupole_coupling_size_MHz": 27.8, "highest_NQR_line_MHz": 5.57}, "Sn1": {"Vzz_1e21_V_per_m2": 45.6, "asymmetry": 0.09}, "Sn2": {"Vzz_1e21_V_per_m2": -20.5, "asymmetry": 0.21}}}, "structure": {"cell": {"a": 5.464, "b": 8.919, "c": 4.401}, "sites": [["Mn", "2a", 0, 0, 0], ["Co", "4e", 0.25, 0.25, 0], ["Sn", "2b", 0.5, 0, 0], ["Sn", "4j", 0, 0.1754, 0.5]], "relaxed_in": "r²SCAN", "starting_structure": "a calculated one from the Open Quantum Materials Database"}, "ground_state": {"method": "r²SCAN", "program": "dft", "energy_above_hull_meV_per_atom": 83, "magnetic_order": "antiferromagnetic"}, "notes_on_the_results": {"notes": ["By Löwdin's projections, Co's d orbitals hold 7.97 electrons, and dxy + dx²−y² − (dxz + dyz)/2 − dz² is −0.02, with z along the axis of Vzz. These counts move charge from anions to cations, so they compare only between sites with like neighbours, and to about 0.03 electron. A positive imbalance makes Vzz more positive, but uneven p orbitals, which aren't counted, often outweigh it.", "At Mn, Sn1 and Sn2, a coarser mesh of k-points may change the gradient by up to a quarter, or by 0.04 × 10²¹ V/m² where it is small.", "The remaining notes are on the crystal's structure and ground state.", "In its magnetic order, a distortion strains the crystal by up to 0.2% and shifts atoms by up to 0.06 Å, which is averaged out in the structure that is given."]}, "run_times": {"this_property": ["r²SCAN single point with electric field gradients, 2 runs (12 atoms, spin-polarised): 96 s (486 k-points) and 2.5 min (864 k-points) on 16 vCPUs (AMD EPYC).", "r²SCAN single point (12 atoms, 384 k-points, spin-polarised): 84 s on 16 vCPUs (AMD EPYC).", "Together these used 88 vCPU-minutes."]}}